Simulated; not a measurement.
{"material": "TiN(001) on NbSi₂(0001) (C40 structure)", "family": "metal films on silicides and a germanide", "design": {"metal": "TiN(001)", "substrate": "NbSi2(0001)"}, "interface": "TiN(001) on NbSi₂(0001) (C40 structure)", "metal_structure": "rock salt", "model": "A clean film on a clean face, at 0 K. It is strained to a common cell with at least six of its atoms to a layer, and never to a smaller one or a multiple of that, even where the two lattices match, so it usually meets the face at many different sites. The work of adhesion is the work to part them, or twice the metal's surface energy if that is less. The contact angle follows from it by the Young–Dupré equation.", "method": "r²SCAN+rVV10 with PAW at 450 eV, in the DFT code. The learned potential PET-MAD searched for the face's reconstruction and the film's placing, and DFT relaxed the lowest that it found, with the ceramic's lower half held and the film's outer layers rigid. There is no dipole correction. The metal's surface energy is for the film's own strain, by r²SCAN+rVV10, with its own PAW datasets and a smooth cutoff centred on 510 eV. The crystal was strained in the plane as the film is, and its planes' spacing was relaxed. A slab of eight such planes, with one cell in the plane and so no room to reconstruct, was relaxed, and counted from that crystal. With no strain that method gives 1.77 J/m², against 1.78 at 450 eV in the DFT code. Each material's crystal, the ceramic's surface energy and an insulator's band edges were calculated once beforehand, and aren't among this design's timed runs. The crystals and edges are from the DFT code, and a surface energy whose method isn't given above is from the DFT code.", "check_against_measurements": {"summary": "No measurement of wetting was found for these crystals, so the values are unchecked. On insulating oxides and halides, the same method's changes were 0.73 J/m² off, against 0.84 for predicting none.", "properties": {}}, "warnings": ["The film is perfectly ordered, and none of its elements is let gather at a face. Its contact angle is only formal."], "caution": "Some of these results are doubtful; see the notes after them.", "work_of_adhesion_J_per_m2": 2.46, "work_to_part_J_per_m2": 2.46, "work_to_part_before_sides_relax_J_per_m2": 3.98, "work_to_part_by_PET_MAD_J_per_m2": 1.5, "given_back_as_sides_relax_J_per_m2": {"film": 1.42, "ceramic": 0.1}, "contact_angle_degrees": 54, "metal_surface_energy_J_per_m2": 1.55, "ceramic_surface_energy_mean_of_both_faces_J_per_m2": 2.64, "first_layer_above_highest_ceramic_atom_angstrom": 2.38, "first_layer_to_nearest_ceramic_atom": {"N–Nb": {"least_angstrom": 2.33, "mean_angstrom": 3.28, "film_atoms": 12, "film_atoms_near_the_least": 3, "near_means_within_angstrom": 0.35}, "N–Si": {"least_angstrom": 2.85, "mean_angstrom": 3.11, "film_atoms": 12, "film_atoms_near_the_least": 9, "near_means_within_angstrom": 0.35}, "Ti–Nb": {"least_angstrom": 2.85, "mean_angstrom": 3.0, "film_atoms": 12, "film_atoms_near_the_least": 12, "near_means_within_angstrom": 0.35}, "Ti–Si": {"least_angstrom": 2.5, "mean_angstrom": 2.83, "film_atoms": 12, "film_atoms_near_the_least": 8, "near_means_within_angstrom": 0.35}}, "in_the_top_angstrom_of_a_cell_of_the_bare_face": "2 Si and 1 Nb", "area_angstrom2": 99.1, "film_principal_strains": [-0.0195, -0.0566], "angle_as_laid_between_film_shortest_in_plane_bond_and_face_shortest_repeat_degrees": 0.0, "k_mesh": [3, 2, 1], "crystals": ["NbSi₂ is indexed in P6222, with a = 4.783 Å, c = 6.579 Å, as DFT relaxed it. It started from the Crystallography Open Database's entry 1532204, which PET-MAD relaxed first."], "structure_relaxed_by_PET_MAD": {"cell_angstrom": [[0.0, 8.285, 0.0], [-11.958, 4.143, 0.0], [0.0, 0.0, 31.214]], "elements": ["Nb", "Nb", "Nb", "Nb", "Nb", "Si", "Si", "Si", "Si", "Si", "Si", "Si", "Si", "Si", "Si", "Nb", "Nb", "Nb", "Nb", "Nb", "Si", "Si", "Si", "Si", "Si", "Si", "Si", "Si", "Si", "Si", "Nb", "Nb", "Nb", "Nb", "Nb", "Si", "Si", "Si", "Si", "Si", "Si", "Si", "Si", "Si", "Si", "Nb", "Nb", "Nb", "Nb", "Nb", "Si", "Si", "Si", "Si", "Si", "Si", "Si", "Si", "Si", "Si", "Nb", "Nb", "Nb", "Nb", "Nb", "Si", "Si", "Si", "Si", "Si", "Si", "Si", "Si", "Si", "Si", "Nb", "Nb", "Nb", "Nb", "Nb", "Si", "Si", "Si", "Si", "Si", "Si", "Si", "Si", "Si", "Si", "Ti", "Ti", "Ti", "Ti", "Ti", "Ti", "Ti", "Ti", "Ti", "Ti", "Ti", "Ti", "N", "N", "N", "N", "N", "N", "N", "N", "N", "N", "N", "N", "Ti", "Ti", "Ti", "Ti", "Ti", "Ti", "Ti", "Ti", "Ti", "Ti", "Ti", "Ti", "N", "N", "N", "N", "N", "N", "N", "N", "N", "N", "N", "N", "Ti", "Ti", "Ti", "Ti", "Ti", "Ti", "Ti", "Ti", "Ti", "Ti", "Ti", "Ti", "N", "N", "N", "N", "N", "N", "N", "N", "N", "N", "N", "N", "Ti", "Ti", "Ti", "Ti", "Ti", "Ti", "Ti", "Ti", "Ti", "Ti", "Ti", "Ti", "N", "N", "N", "N", "N", "N", "N", "N", "N", "N", "N", "N"], "positions_angstrom": [[-5.978, 6.216, 5.577], [-8.37, 10.359, 5.577], [-10.762, 6.216, 5.577], [-1.195, 6.216, 5.577], [-3.587, 2.074, 5.577], [-3.615, 4.82, 5.501], [-6.007, 8.963, 5.501], [-8.399, 4.82, 5.501], [-10.79, 8.963, 5.501], [-1.224, 0.678, 5.501], [-8.341, 7.613, 5.5], [-10.733, 11.756, 5.5], [-1.166, 3.471, 5.5], [-3.558, 7.613, 5.5], [-5.949, 3.471, 5.5], [-8.371, 6.215, 7.74], [-10.763, 10.358, 7.74], [-1.196, 2.073, 7.74], [-3.588, 6.215, 7.74], [-5.979, 2.073, 7.74], [-5.909, 7.622, 7.698], [-8.3, 3.479, 7.698], [-10.692, 7.622, 7.698], [-1.125, 7.622, 7.698], [-3.517, 3.479, 7.698], [-6.05, 4.809, 7.698], [-8.442, 8.952, 7.698], [-10.834, 4.809, 7.698], [-1.267, 4.809, 7.698], [-3.659, 8.952, 7.698], [-4.783, 4.143, 9.91], [-7.175, 8.285, 9.91], [-9.567, 4.143, 9.91], [0.0, 4.142, 9.91], [-2.392, 8.285, 9.91], [-7.175, 5.458, 9.91], [-9.567, 9.6, 9.91], [0.0, 1.315, 9.91], [-2.392, 5.458, 9.91], [-4.783, 9.6, 9.91], [-4.783, 6.97, 9.91], [-7.175, 2.828, 9.91], [-9.567, 6.97, 9.91], [0.0, 6.97, 9.91], [-2.392, 2.828, 9.91], [-5.978, 6.209, 12.111], [-8.374, 10.359, 12.121], [-10.764, 6.212, 12.116], [-1.193, 6.21, 12.121], [-3.59, 2.075, 12.112], [-3.53, 4.796, 12.102], [-5.931, 8.937, 12.102], [-8.308, 4.79, 12.089], [-10.714, 8.935, 12.102], [-1.14, 0.65, 12.092], [-8.427, 7.632, 12.088], [-10.812, 11.774, 12.098], [-1.26, 3.493, 12.086], [-3.636, 7.63, 12.098], [-6.037, 3.487, 12.097], [-8.364, 6.207, 14.254], [-10.759, 10.355, 14.282], [-1.195, 2.076, 14.254], [-3.592, 6.215, 14.283], [-5.969, 2.067, 14.281], [-5.912, 7.624, 14.294], [-8.298, 3.491, 14.356], [-10.745, 7.634, 14.326], [-1.112, 7.632, 14.294], [-3.556, 3.498, 14.344], [-6.002, 4.785, 14.342], [-8.441, 8.936, 14.291], [-10.77, 4.791, 14.323], [-1.262, 4.793, 14.354], [-3.642, 8.944, 14.29], [-4.787, 4.137, 16.632], [-7.236, 8.274, 16.376], [-9.437, 4.174, 16.587], [-12.087, 8.247, 16.581], [-2.318, 8.294, 16.376], [-7.111, 5.639, 16.461], [-9.644, 9.556, 16.464], [-11.89, 5.527, 16.462], [-2.397, 5.573, 16.464], [-4.763, 9.58, 16.504], [-4.789, 6.996, 16.512], [-7.171, 2.707, 16.457], [-9.626, 6.9, 16.463], [0.084, 7.004, 16.464], [-2.454, 2.643, 16.46], [-8.751, 10.327, 18.758], [-6.773, 8.283, 19.393], [-4.8, 6.21, 19.204], [-14.785, 12.411, 19.378], [-12.802, 10.372, 18.745], [-10.715, 8.3, 19.282], [-8.772, 6.226, 18.873], [-6.846, 12.423, 18.743], [-4.799, 10.347, 19.188], [-14.705, 8.28, 18.752], [-12.785, 14.474, 18.852], [-10.842, 12.401, 19.275], [-6.818, 10.39, 19.35], [-4.799, 8.279, 19.361], [-14.735, 10.314, 19.349], [-12.792, 12.414, 19.3], [-10.776, 10.351, 19.362], [-8.762, 8.288, 19.303], [-6.812, 6.172, 19.347], [-4.796, 4.137, 18.943], [-14.742, 14.531, 19.348], [-12.677, 8.282, 18.871], [-10.78, 6.207, 19.372], [-8.873, 12.419, 18.872], [-8.772, 12.418, 21.527], [-6.809, 10.381, 21.415], [-4.798, 8.279, 21.474], [-14.749, 14.521, 21.418], [-12.769, 12.418, 21.447], [-10.778, 10.351, 21.393], [-8.789, 8.285, 21.45], [-6.806, 6.178, 21.424], [-4.798, 4.135, 21.477], [-14.745, 10.32, 21.416], [-12.783, 8.283, 21.526], [-10.778, 6.207, 21.4], [-8.788, 10.36, 21.447], [-6.798, 8.28, 21.424], [-4.796, 6.19, 21.381], [-14.756, 12.421, 21.42], [-12.765, 10.344, 21.449], [-10.791, 8.28, 21.386], [-8.787, 6.201, 21.417], [-6.796, 12.422, 21.391], [-4.798, 10.367, 21.38], [-14.758, 8.279, 21.389], [-12.767, 14.502, 21.422], [-10.764, 12.42, 21.384], [-8.784, 10.351, 23.601], [-6.791, 8.279, 23.601], [-4.798, 6.208, 23.601], [-14.763, 12.422, 23.601], [-12.77, 10.351, 23.601], [-10.777, 8.279, 23.601], [-8.784, 6.208, 23.601], [-6.791, 12.422, 23.601], [-4.798, 10.351, 23.601], [-14.763, 8.279, 23.601], [-12.77, 14.493, 23.601], [-10.777, 12.422, 23.601], [-6.791, 10.351, 23.601], [-4.798, 8.279, 23.601], [-14.763, 10.351, 23.601], [-12.77, 12.422, 23.601], [-10.777, 10.351, 23.601], [-8.784, 8.279, 23.601], [-6.791, 6.208, 23.601], [-4.798, 4.137, 23.601], [-14.763, 14.493, 23.601], [-12.77, 8.279, 23.601], [-10.777, 6.208, 23.601], [-8.784, 12.422, 23.601], [-8.784, 12.422, 25.714], [-6.791, 10.351, 25.714], [-4.798, 8.279, 25.714], [-14.763, 14.493, 25.714], [-12.77, 12.422, 25.714], [-10.777, 10.351, 25.714], [-8.784, 8.279, 25.714], [-6.791, 6.208, 25.714], [-4.798, 4.137, 25.714], [-14.763, 10.351, 25.714], [-12.77, 8.279, 25.714], [-10.777, 6.208, 25.714], [-8.784, 10.351, 25.714], [-6.791, 8.279, 25.714], [-4.798, 6.208, 25.714], [-14.763, 12.422, 25.714], [-12.77, 10.351, 25.714], [-10.777, 8.279, 25.714], [-8.784, 6.208, 25.714], [-6.791, 12.422, 25.714], [-4.798, 10.351, 25.714], [-14.763, 8.279, 25.714], [-12.77, 14.493, 25.714], [-10.777, 12.422, 25.714]]}, "structure_relaxed_by_DFT": {"cell_angstrom": [[0.0, 8.285, 0.0], [-11.958, 4.143, 0.0], [0.0, 0.0, 31.214]], "elements": ["Nb", "Nb", "Nb", "Nb", "Nb", "Si", "Si", "Si", "Si", "Si", "Si", "Si", "Si", "Si", "Si", "Nb", "Nb", "Nb", "Nb", "Nb", "Si", "Si", "Si", "Si", "Si", "Si", "Si", "Si", "Si", "Si", "Nb", "Nb", "Nb", "Nb", "Nb", "Si", "Si", "Si", "Si", "Si", "Si", "Si", "Si", "Si", "Si", "Nb", "Nb", "Nb", "Nb", "Nb", "Si", "Si", "Si", "Si", "Si", "Si", "Si", "Si", "Si", "Si", "Nb", "Nb", "Nb", "Nb", "Nb", "Si", "Si", "Si", "Si", "Si", "Si", "Si", "Si", "Si", "Si", "Nb", "Nb", "Nb", "Nb", "Nb", "Si", "Si", "Si", "Si", "Si", "Si", "Si", "Si", "Si", "Si", "Ti", "Ti", "Ti", "Ti", "Ti", "Ti", "Ti", "Ti", "Ti", "Ti", "Ti", "Ti", "N", "N", "N", "N", "N", "N", "N", "N", "N", "N", "N", "N", "Ti", "Ti", "Ti", "Ti", "Ti", "Ti", "Ti", "Ti", "Ti", "Ti", "Ti", "Ti", "N", "N", "N", "N", "N", "N", "N", "N", "N", "N", "N", "N", "Ti", "Ti", "Ti", "Ti", "Ti", "Ti", "Ti", "Ti", "Ti", "Ti", "Ti", "Ti", "N", "N", "N", "N", "N", "N", "N", "N", "N", "N", "N", "N", "Ti", "Ti", "Ti", "Ti", "Ti", "Ti", "Ti", "Ti", "Ti", "Ti", "Ti", "Ti", "N", "N", "N", "N", "N", "N", "N", "N", "N", "N", "N", "N"], "positions_angstrom": [[-5.978, 6.216, 5.577], [-8.37, 10.359, 5.577], [-10.762, 6.216, 5.577], [-1.195, 6.216, 5.577], [-3.587, 2.074, 5.577], [-3.615, 4.82, 5.501], [-6.007, 8.963, 5.501], [-8.399, 4.82, 5.501], [-10.79, 8.963, 5.501], [-1.224, 0.678, 5.501], [-8.341, 7.613, 5.5], [-10.733, 11.756, 5.5], [-1.166, 3.471, 5.5], [-3.558, 7.613, 5.5], [-5.949, 3.471, 5.5], [-8.371, 6.215, 7.74], [-10.763, 10.358, 7.74], [-1.196, 2.073, 7.74], [-3.588, 6.215, 7.74], [-5.979, 2.073, 7.74], [-5.909, 7.622, 7.698], [-8.3, 3.479, 7.698], [-10.692, 7.622, 7.698], [-1.125, 7.622, 7.698], [-3.517, 3.479, 7.698], [-6.05, 4.809, 7.698], [-8.442, 8.952, 7.698], [-10.834, 4.809, 7.698], [-1.267, 4.809, 7.698], [-3.659, 8.952, 7.698], [-4.783, 4.143, 9.91], [-7.175, 8.285, 9.91], [-9.567, 4.143, 9.91], [0.0, 4.142, 9.91], [-2.392, 8.285, 9.91], [-7.175, 5.458, 9.91], [-9.567, 9.6, 9.91], [0.0, 1.315, 9.91], [-2.392, 5.458, 9.91], [-4.783, 9.6, 9.91], [-4.783, 6.97, 9.91], [-7.175, 2.828, 9.91], [-9.567, 6.97, 9.91], [0.0, 6.97, 9.91], [-2.392, 2.828, 9.91], [-5.98, 6.205, 12.115], [-8.373, 10.364, 12.113], [-10.763, 6.214, 12.108], [-1.195, 6.206, 12.113], [-3.588, 2.08, 12.115], [-3.536, 4.794, 12.115], [-5.925, 8.941, 12.105], [-8.308, 4.786, 12.098], [-10.714, 8.936, 12.098], [-1.135, 0.654, 12.092], [-8.433, 7.631, 12.092], [-10.812, 11.777, 12.098], [-1.26, 3.499, 12.098], [-3.642, 7.63, 12.105], [-6.032, 3.491, 12.115], [-8.371, 6.206, 14.253], [-10.764, 10.356, 14.278], [-1.199, 2.079, 14.253], [-3.584, 6.224, 14.298], [-5.987, 2.061, 14.298], [-5.916, 7.637, 14.296], [-8.306, 3.491, 14.356], [-10.748, 7.633, 14.321], [-1.11, 7.633, 14.276], [-3.551, 3.51, 14.364], [-6.02, 4.775, 14.364], [-8.46, 8.938, 14.275], [-10.78, 4.794, 14.321], [-1.263, 4.794, 14.355], [-3.655, 8.933, 14.297], [-4.786, 4.142, 16.678], [-7.264, 8.252, 16.365], [-9.458, 4.164, 16.567], [-12.071, 8.263, 16.567], [-2.307, 8.316, 16.366], [-7.148, 5.65, 16.494], [-9.651, 9.554, 16.474], [-11.898, 5.505, 16.474], [-2.375, 5.624, 16.506], [-4.739, 9.581, 16.557], [-4.832, 6.986, 16.557], [-7.196, 2.658, 16.508], [-9.631, 6.922, 16.475], [0.08, 7.014, 16.476], [-2.423, 2.634, 16.494], [-8.721, 10.329, 18.659], [-6.747, 8.296, 19.165], [-4.776, 6.211, 19.098], [-14.783, 12.418, 19.166], [-12.807, 10.382, 18.663], [-10.708, 8.3, 19.121], [-8.728, 6.243, 18.765], [-6.832, 12.427, 18.702], [-4.795, 10.36, 19.114], [-14.697, 8.285, 18.7], [-12.802, 14.468, 18.761], [-10.822, 12.412, 19.121], [-6.792, 10.387, 19.291], [-4.786, 8.286, 19.283], [-14.738, 10.326, 19.29], [-12.78, 12.416, 19.198], [-10.764, 10.356, 19.29], [-8.75, 8.296, 19.198], [-6.777, 6.194, 19.27], [-4.785, 4.142, 19.012], [-14.751, 14.518, 19.27], [-12.688, 8.288, 18.958], [-10.765, 6.213, 19.275], [-8.841, 12.424, 18.959], [-8.772, 12.426, 21.256], [-6.797, 10.393, 21.306], [-4.786, 8.285, 21.311], [-14.735, 14.531, 21.302], [-12.762, 12.426, 21.27], [-10.765, 10.356, 21.243], [-8.769, 8.286, 21.27], [-6.795, 6.181, 21.301], [-4.786, 4.143, 21.208], [-14.734, 10.318, 21.305], [-12.76, 8.285, 21.256], [-10.766, 6.213, 21.234], [-8.778, 10.36, 21.338], [-6.783, 8.286, 21.282], [-4.786, 6.209, 21.289], [-14.748, 12.426, 21.283], [-12.753, 10.351, 21.336], [-10.775, 8.285, 21.267], [-8.776, 6.212, 21.313], [-6.779, 12.429, 21.286], [-4.787, 10.361, 21.292], [-14.752, 8.283, 21.287], [-12.754, 14.5, 21.315], [-10.756, 12.426, 21.267], [-8.773, 10.356, 23.469], [-6.78, 8.284, 23.469], [-4.786, 6.213, 23.469], [-14.752, 12.427, 23.469], [-12.759, 10.356, 23.469], [-10.766, 8.284, 23.469], [-8.773, 6.213, 23.469], [-6.78, 12.427, 23.469], [-4.786, 10.356, 23.469], [-14.752, 8.284, 23.469], [-12.759, 14.498, 23.469], [-10.766, 12.427, 23.469], [-6.78, 10.356, 23.469], [-4.786, 8.284, 23.469], [-14.752, 10.356, 23.469], [-12.759, 12.427, 23.469], [-10.766, 10.356, 23.469], [-8.773, 8.284, 23.469], [-6.78, 6.213, 23.469], [-4.786, 4.142, 23.469], [-14.752, 14.498, 23.469], [-12.759, 8.284, 23.469], [-10.766, 6.213, 23.469], [-8.773, 12.427, 23.469], [-8.773, 12.427, 25.582], [-6.78, 10.356, 25.582], [-4.786, 8.284, 25.582], [-14.752, 14.498, 25.582], [-12.759, 12.427, 25.582], [-10.766, 10.356, 25.582], [-8.773, 8.284, 25.582], [-6.78, 6.213, 25.582], [-4.786, 4.142, 25.582], [-14.752, 10.356, 25.582], [-12.759, 8.284, 25.582], [-10.766, 6.213, 25.582], [-8.773, 10.356, 25.582], [-6.78, 8.284, 25.582], [-4.786, 6.213, 25.582], [-14.752, 12.427, 25.582], [-12.759, 10.356, 25.582], [-10.766, 8.284, 25.582], [-8.773, 6.213, 25.582], [-6.78, 12.427, 25.582], [-4.786, 10.356, 25.582], [-14.752, 8.284, 25.582], [-12.759, 14.498, 25.582], [-10.766, 12.427, 25.582]]}, "notes_on_the_results": {"warnings": ["To fit the cell, the film's area is reduced by over 5%. The metal's surface energy is that strained film's. The comparison with measurements used unstrained ones, so it doesn't test this one.", "The work to part, the contact angle and any cap on the work of adhesion are the strained film's too. A thick film or a drop would shed the strain, and its values would need a less strained cell."]}, "run_times": ["search of a film's placings with PET-MAD (186 atoms): 181 s on 16 vCPUs (AMD EPYC).", "r²SCAN+rVV10 relaxation of a slab, 5 runs (90 to 186 atoms): 45 to 1,168 s each on 16 vCPUs (AMD EPYC, Intel Xeon).", "r²SCAN+rVV10 relaxation of a metal's crystal and slab, 2 runs (16 atoms): 46 to 81 s each on 16 vCPUs (Intel Xeon)."]}